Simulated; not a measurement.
{"formula": "La2MgHfO6", "space_group": "R-3", "property": "relaxed structure and formation energy", "method": {"name": "r²SCAN", "program": "dft", "known_error": "On oxides and halides in our tests, it missed measured formation enthalpies by 0.07 eV per atom and volumes by 1% on average. Its competing phases and elements may have used any of our builds. Put on one zero, their energies agreed within 0.13 meV per atom in nine of ten, but about one magnetic run in fifty ended in another state."}, "notes": ["A learned potential took the relaxation's first steps, and DFT finished it. No distortion of lower symmetry was looked for, except any that an order of spins or orbitals brings, so the crystal may be unstable against one.", "The values with spin–orbit coupling rest on a further run, with no atom moved. All the others leave it out.", "The hull is built from a list of measured and predicted phases of these elements, in the same method. Most of those were relaxed by a learned potential and then loosely by DFT, which in a few left the potential's cell as it was.", "In our tests the cohesive energies of 22 transition metals missed by 0.4 eV per atom on average, and a compound carries its elements' errors in proportion.", "Through its 9 O, La shares faces with 1 Mg and 1 Hf, edges with 6 La, 3 Mg and 3 Hf, and corners with 6 La. Through its 6 O, Mg shares faces with 2 La, edges with 6 La, and corners with 6 Hf. Through its 6 O, Hf shares faces with 2 La, edges with 6 La, and corners with 6 Mg.", "The gap in r²SCAN is typically 20 to 30% too narrow, by our tests."], "structure": {"cell": {"a": 5.732, "c": 13.78}, "sites": [["La", "6c", 0, 0, 0.2481], ["Mg", "3a", 0, 0, 0], ["Hf", "3b", 0, 0, 0.5], ["O", "18f", 0.0008, 0.4145, 0.2498]], "relaxed_in": "r²SCAN", "before_relaxation": {"source": "a calculated one from the Alexandria database", "space_group": "R-3", "cell": {"a": 5.766, "c": 13.873}, "sites": [["La", "6c", 0, 0, 0.2479], ["Mg", "3a", 0, 0, 0], ["Hf", "3b", 0, 0, 0.5], ["O", "18f", 0.002, 0.4117, 0.2495]]}}, "values": {"formation_energy_eV_per_atom": -3.616, "energy_above_hull_meV_per_atom": 18, "cohesive_energy_eV_per_atom": 6.91, "band_gap_eV": 4.85, "gap_is_direct": false, "least_direct_gap_eV": 5.0, "density_g_per_cm3": 7.33, "volume_Å3_per_atom": 13.07, "magnetic_order": "none", "formation_energy_with_spin_orbit_eV_per_atom": -3.616, "band_gap_with_spin_orbit_eV": 4.84, "least_direct_gap_with_spin_orbit_eV": 4.96, "dimensions_of_bonding": 3, "is_polar": false, "nearest_neighbours_Å": {"Hf–O": 2.07, "Mg–O": 2.08, "La–O": 2.37}, "neighbours": {"La": "9 O (3 at 2.37, 3 at 2.85 and 3 at 2.89 Å) [3 more O at 3.36 Å]", "Mg": "6 O at 2.08 Å [MgO₆ octahedron]", "Hf": "6 O at 2.07 Å [HfO₆ octahedron]", "O": "1 Hf at 2.07 Å, 1 Mg at 2.08 Å and 3 La (1 at 2.37, 1 at 2.85 and 1 at 2.89 Å)"}, "shortest_distances_of_other_pairs_Å": {"La–Mg": 3.42, "La–Hf": 3.47, "La–La": 4.0}, "lowest_mixture_of_other_formulas": [{"formula": "La2Hf2O7", "space_group": "Fd-3m", "share_of_atoms": 0.55, "formation_energy_eV_per_atom": -3.848, "structure_is_from": "the Materials Project"}, {"formula": "La2O3", "space_group": "P-3m1", "share_of_atoms": 0.25, "formation_energy_eV_per_atom": -3.683, "structure_is_from": "the Materials Project"}, {"formula": "MgO", "space_group": "Fm-3m", "share_of_atoms": 0.2, "formation_energy_eV_per_atom": -2.973, "structure_is_from": "the Materials Project"}], "energy_above_that_mixture_meV_per_atom": 16}, "notes_on_the_results": {"notes": ["The formation energy is relative to double hcp La, hcp Mg, hcp Hf and O₂ molecules.", "The crystal lies 18 meV per atom above another structure of this formula, one from Alexandria in space group P2_1/c. That structure has a formation energy of −3.634 eV per atom and 13.1 Å³ per atom, and is listed with 20 atoms in its primitive cell. On its own mesh of k-points, that structure's gap is 5.0 eV in r²SCAN.", "No moments survive from a start with parallel spins.", "The band gap is indirect, from Γ to the zone-boundary point k = (0.5, 0, 0.5). The least direct gap lies at the zone-boundary point k = (0.5, 0, 0.5). Here k is in the reciprocal axes of the conventional cell."]}, "run_times": {"relaxation_and_ground_state": ["The learned potential PET-MAD, first guess at the structure, which DFT may not use (10 atoms): 9 s on 4 vCPUs (AMD EPYC).", "r²SCAN single point, 3 runs (10 atoms): from 6 s (4×4×4 k-mesh) to 11 s (7×7×7 k-mesh) on 4 vCPUs (AMD EPYC), summing to 28 s.", "r²SCAN relaxation (10 atoms, 4×4×4 k-mesh, 5 steps): 10 s on 4 vCPUs (AMD EPYC).", "r²SCAN single point with band energies, 3 runs (10 atoms, 4×4×4 k-mesh): from 8 s (bands at 19 k-points) to 13 s (bands at 89 k-points) on 4 vCPUs (AMD EPYC), summing to 30 s.", "r²SCAN+SOC single point with band energies (10 atoms, 4×4×4 k-mesh, bands at 9 k-points): 13 s on 4 vCPUs (AMD EPYC).", "Together these used 6.0 vCPU-minutes."]}}